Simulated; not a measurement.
{"formula": "SnSe", "space_group": "I4/m", "property": "lattice thermal conductivity", "of": {"temperature_K": 300}, "method": {"name": "the phonons' Boltzmann equation with three-phonon, four-phonon and isotope scattering, and wave-like tunnelling between branches, on forces from r²SCAN+rVV10", "program": "The DFT code, phono3py 4.13 and FourPhonon 1.3, with our own scripts for the force constants", "known_error": "In our test of r²SCAN+rVV10 near 300 K on 14 crystals of layers or chains, and none of molecules, it was typically a factor of 1.4 from the measured value, and mostly too high."}, "notes": ["The conductivity is a mean over directions, for the perfect lattice as it is at 0 K, whether or not that survives to this temperature.", "The force constants were fitted to the forces in 140 randomly displaced supercells, with Born charges found by perturbation theory with r²SCAN.", "Across weak bonds the value is the least sure: in three layered crystals, other random supercells moved it by 11 to 24%, and the ratio of the best direction to the worst by up to 37%.", "The strongest bonds set the cubic forces' share, which says little of a loosely held atom.", "The carriers' medians are weighted by the heat that each mode carries, and that of the free path needn't be the product of the other two. These medians follow whichever modes still carry the heat, so more scattering can raise them.", "The carriers' speed along a direction is only its part that way, and the figures that name no direction are of the mean.", "Branches are counted from the lowest at each wavevector.", "The phonons' mesh has 1,666 wavevectors, and a listed mode's share of the heat is that of all its equivalent wavevectors together. The modes nearest Γ also stand for the longer waves that the mesh misses, so their shares, and those of the lowest frequencies, depend on the mesh. The four-phonon rates are sampled at random, so the lifetime and share of a mode that is scattered mostly that way can be far off.", "Tunnelling between branches is in the conductivity, and is left out of the shares of the heat and of the medians.", "Wavevectors q are in the reciprocal axes of the conventional cell.", "The values leave out spin–orbit coupling."], "caution": "Some of these results are doubtful; see the notes after them.", "structure": {"cell": {"a": 11.562, "c": 3.891}, "sites": [["Sn", "8h", 0.1081, 0.2121, 0], ["Se", "8h", 0.134, 0.6586, 0]], "relaxed_in": "r²SCAN+rVV10", "starting_structure": "a calculated one from the Alexandria database"}, "values": {"conductivity_W_per_m_K": 1.2, "conductivity_by_axis_W_per_m_K": {"a": 0.6, "b": 0.6, "c": 2.5}, "isotopically_pure_conductivity_W_per_m_K": 1.2, "conductivity_in_100_nm_grains_W_per_m_K": 1.0, "conductivity_by_axis_within_one_100_nm_grain_W_per_m_K": {"a": 0.5, "b": 0.5, "c": 2.0}, "frequency_below_which_heat_is_carried_in_100_nm_grains_cm-1": {"50%": 31, "90%": 127}, "percent_of_heat_by_the_lowest_three_branches_in_100_nm_grains": 59, "lattice_thermal_diffusivity_mm2_per_s": 0.99, "isochoric_heat_capacity_MJ_per_m3_K": 1.24, "heat_carriers": {"median_free_path_nm": 17, "median_speed_km_per_s": 1.7, "median_lifetime_ps": 9.0, "percent_of_heat_capacity_that_carries_half_the_heat": 2.0}, "heat_carriers_along_the_best_direction": {"median_speed_km_per_s": 1.8, "median_lifetime_ps": 8.7, "percent_of_heat_capacity_that_carries_half_the_heat": 1.3}, "heat_carriers_along_the_worst_direction": {"median_speed_km_per_s": 1.0, "median_lifetime_ps": 9.7, "percent_of_heat_capacity_that_carries_half_the_heat": 0.52}, "frequency_below_which_heat_is_carried_cm-1": {"50%": 26, "90%": 75}, "percent_of_heat_by_frequency_cm-1": {"0 to 20": 40, "20 to 40": 33, "40 to 60": 11, "60 to 80": 7, "80 to 100": 1, "100 to 120": 0, "120 to 140": 1, "140 to 160": 1, "160 to 180": 3, "over 180": 3}, "percent_of_heat_by_branch": {"1": 17, "2": 23, "3": 26, "4": 9, "5": 3, "6": 1, "7 to 24": 21}, "modes_that_carry_the_most_heat": [{"branch": 3, "at": "q = (1/7, 1/7, 1/17)", "equivalent_wavevectors": 8, "frequency_cm-1": 17, "speed_km_per_s": 2.8, "lifetime_ps": 45, "percent_of_heat": 3.6}, {"branch": 3, "at": "q = (0, 0, 1/17)", "equivalent_wavevectors": 2, "frequency_cm-1": 16, "speed_km_per_s": 3.1, "lifetime_ps": 88, "percent_of_heat": 3.3}, {"branch": 3, "at": "q = (1/7, 0, 1/17)", "equivalent_wavevectors": 8, "frequency_cm-1": 17, "speed_km_per_s": 3.0, "lifetime_ps": 22, "percent_of_heat": 2.2}, {"branch": 2, "at": "q = (1/7, 0, 1/17)", "equivalent_wavevectors": 8, "frequency_cm-1": 11, "speed_km_per_s": 2.1, "lifetime_ps": 30, "percent_of_heat": 1.5}, {"branch": 1, "at": "q = (1/7, 1/7, 1/17)", "equivalent_wavevectors": 8, "frequency_cm-1": 11, "speed_km_per_s": 2.0, "lifetime_ps": 29, "percent_of_heat": 1.2}, {"branch": 2, "at": "q = (1/7, 0, 0)", "equivalent_wavevectors": 4, "frequency_cm-1": 4, "speed_km_per_s": 1.2, "lifetime_ps": 130, "percent_of_heat": 1.2}, {"branch": 2, "at": "q = (2/7, 0, 1/17)", "equivalent_wavevectors": 8, "frequency_cm-1": 16, "speed_km_per_s": 2.3, "lifetime_ps": 24, "percent_of_heat": 1.1}, {"branch": 2, "at": "q = (1/7, 1/7, 0)", "equivalent_wavevectors": 4, "frequency_cm-1": 10, "speed_km_per_s": 2.4, "lifetime_ps": 36, "percent_of_heat": 1.0}], "heat_capacity_weighted_anharmonic_linewidth_percent_of_frequency": 3.4, "cubic_forces_at_classical_thermal_displacements_percent_of_harmonic": 22, "four_phonon_percent_of_heat_carrying_phonons_scattering": 26, "tunnelling_percent_of_conductivity": 6}, "measured": ["Measured on SnSe (Pnma): thermal conductivity 0.99 W/(m K) (polycrystal, 295 K, less the electrons' part, laser flash).", "Measured on SnSe (Pnma): thermal conductivity 0.74 W/(m K) (polycrystal, 95% dense, 300 K, less the electrons' part, laser flash).", "Measured on SnSe (Pnma): thermal conductivity 1.9 W/(m K) (single crystal, along c, 300 K, total).", "Measured on SnSe (Pnma): thermal conductivity 1.8 W/(m K) (single crystal, 298 K, lattice part, near-stoichiometric crystal).", "Measured on SnSe (Pnma): thermal conductivity 0.65 W/(m K) (polycrystal, 300 K, total).", "Measured on SnSe (Pnma): thermal conductivity 1.7 W/(m K) (along c, 300 K, PPMS thermal transport option and laser flash)."], "ground_state": {"method": "r²SCAN+rVV10", "program": "dft", "energy_above_hull_meV_per_atom": 121, "magnetic_order": "none"}, "notes_on_the_results": {"notes": ["The conductivity would be 46% higher without four-phonon scattering, and 5% lower in the relaxation-time approximation.", "Our own correction for the longest sound waves, which phono3py's mesh samples poorly, gives 7% of the conductivity.", "The grains' walls are taken to scatter every phonon. The conductivity in grains includes 0.08 W/(m K) of tunnelling, which was calculated again with the walls' scattering added to the modes' widths. The values by axis within one grain include tunnelling.", "Tunnelling isn't calculated again for the mean values without four-phonon scattering and with one isotope of each element, but is held at 0.08 W/(m K).", "By the fitted force constants, the lowest optical mode at Γ is 17 cm⁻¹, moving the atoms mostly along c, with 64% of its kinetic energy on Sn and 36% on Se; and the lowest mode of the waves that double the cell, at q = (1/2, 1/2, 0), is 11 cm⁻¹, moving the atoms mostly along c, with 62% of its kinetic energy on Sn and 38% on Se. Under 40 cm⁻¹ the fit can be off by tens of cm⁻¹, and can hide a weak instability. A mode can be low because its atoms are heavy, so these shares needn't show which atom is held most loosely.", "The fitted force constants give no imaginary phonon.", "Its harmonic spectrum, by frozen waves, leaves it unsettled whether any mode is imaginary.", "The remaining notes are on the crystal's structure and ground state.", "The crystal lies 121 meV per atom above another structure of this formula, one from the Materials Project in space group Pnma.", "At its size, the gap in r²SCAN+rVV10 is typically 20 to 40% too narrow, by our tests, and can be under half the real one."]}, "run_times": {"this_property": ["Drawing of randomly displaced supercells: 1 s on 4 vCPUs (AMD EPYC).", "r²SCAN+rVV10 single point, 104 runs: from 7 s (40 atoms, 4 k-points) to 34 s (40 atoms, 18 k-points) on 16 vCPUs, summing to 21 min.", "r²SCAN+rVV10 single point, 40 runs: from 17 s to 23 s (both of those: 24 atoms, 2×2×2 k-mesh) on 4 vCPUs (AMD EPYC), summing to 13 min.", "r²SCAN DFPT permittivity and Born charges with their ground state (8 atoms, 81 k-points, further k-points of its own for the field's response): 29 s on 16 vCPUs (AMD EPYC).", "phono3py and FourPhonon, phonon Boltzmann transport with three-phonon scattering and randomly sampled four-phonon processes, after a fit of force constants to given forces (8 atoms, 1,666 three-phonon q-points): 7.7 min on 16 vCPUs (AMD EPYC).", "Together these used 8.7 vCPU-hours."]}}